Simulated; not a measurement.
{"formula": "MgTiIrPt", "space_group": "I-4m2", "property": "Bader charges", "method": {"name": "r²SCAN, with Bader's analysis of the density", "program": "our DFT code", "known_error": "In our tests on over 100 crystals, our DFT code's and VASP's mean charges of an element differed by 0.01 e in the median, and by about 0.3 e at most, in perchlorates, where our DFT code's match a calculation with all the electrons."}, "notes": ["A Bader charge is not an oxidation state: in a salt it's usually smaller, and in an alloy it also counts how the atoms share the space.", "Our own script averages the atoms' charges, and gives any maximum of the density on a bond between two like atoms of a non-metal or metalloid to those atoms.", "Electrons between the atoms, as in an electride, count as an atom's unless the density has a maximum there.", "The values leave out spin–orbit coupling."], "values": {"mean_charges_e": {"Mg": 1.61, "Ti": 1.59, "Ir": -1.61, "Pt": -1.59}, "mean_basin_volumes_Å3": {"Mg": 4.8, "Ti": 9.2, "Ir": 23.2, "Pt": 22.8}}, "structure": {"cell": {"a": 4.167, "c": 6.915}, "sites": [["Mg", "2a", 0, 0, 0], ["Ti", "2b", 0, 0, 0.5], ["Ir", "2c", 0, 0.5, 0.25], ["Pt", "2d", 0, 0.5, 0.75]], "relaxed_in": "r²SCAN", "starting_structure": "a calculated one from the Alexandria database"}, "ground_state": {"method": "r²SCAN", "program": "our DFT code", "energy_above_hull_meV_per_atom": 50, "magnetic_order": "none"}, "run_times": {"this_property": ["Our DFT code, r²SCAN single point with Bader charges (4 atoms, 3,456 k-points): 27 s on 4 vCPUs (AMD EPYC)."]}}